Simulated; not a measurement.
{"formula": "PbMgBr4", "space_group": "P2/m", "property": "refractive index and optical absorption", "method": {"name": "r²SCAN+rVV10 by independent particles, moved to HSE06's gap, without excitons, local fields, phonons or spin–orbit coupling", "program": "dft", "known_error": "In our tests on 54 crystals with direct gaps over 1.2 eV, it missed the refractive index measured below the gap by 3% on average, while Abbe numbers were about a quarter too high, and absorption near the edge was often only half the measured."}, "notes": ["Local fields would lower the index and the absorption most for light polarised perpendicular to its layers. In our tests on four layered semiconductors, that index less the one within the layers was 0.2 to 0.6 too high, so a large birefringence may be half the real one, and a small one many times too small or of the wrong sign. If p, d or f levels of Pb form a band edge, spin–orbit coupling mixes them, which can brighten a weak or forbidden transition, though not one that parity forbids, and can shrink the spread between polarisations.", "The onsets share the error of HSE06's gap. In our tests on ten halides of Tl or Pb, HSE06 without spin–orbit coupling missed the measured gap by 0.3 eV on average, either way.", "In our tests on five halides of Tl or Pb, HSE06's gap with the coupling was 0.4 to 1.0 eV narrower than the measured one.", "Coordinates of k are in the reciprocal axes of the conventional cell.", "The remaining notes are on the crystal's structure and ground state.", "Without spin–orbit coupling, the gap in r²SCAN+rVV10 of a halide of Tl or Pb is typically about 10% too narrow.", "With spin–orbit coupling a gap in r²SCAN+rVV10 is usually too narrow, so it needn't be nearer the real one than the gap without."], "caution": "Some of these results are doubtful; see the notes after them.", "values": {"refractive_index_at_long_wavelengths": 2.05, "electronic_permittivity": 4.19, "refractive_index_at_589_nm": 2.12, "refractive_index_at_589_nm_by_polarisation": {"at 13° from a": 2.05, "along b": 2.11, "at 11° from c": 2.2}, "birefringence_at_long_wavelengths": 0.136, "birefringence_at_589_nm": 0.156, "abbe_number": 20, "onset_of_direct_absorption_at_1_per_μm_eV": 4.4, "onset_above_band_gap_eV": 0.65, "onset_of_direct_absorption_at_10_per_μm_eV": 4.55, "direct_absorption_at_589_nm_per_μm": 0, "efficiency_of_an_ideal_solar_cell_0.5_μm_thick_by_direct_absorption_percent": 0.0}, "structure": {"cell": {"a": 6.259, "b": 4.022, "c": 7.349, "beta": 92.25}, "sites": [["Pb", "1a", 0, 0, 0], ["Mg", "1f", 0, 0.5, 0.5], ["Br", "2m", 0.2384, 0, 0.364], ["Br", "2n", 0.2627, 0.5, 0.8004]], "relaxed_in": "r²SCAN+rVV10", "starting_structure": "a calculated one from the Alexandria database"}, "ground_state": {"method": "r²SCAN+rVV10", "program": "dft", "energy_above_hull_meV_per_atom": 48, "magnetic_order": "none"}, "notes_on_the_results": {"notes": ["Every transition is moved up by 0.52 eV, which makes the least direct gap 4.39 eV, as in HSE06. The band gap in HSE06 is 3.75 eV, and without phonons nothing is absorbed between the two.", "The transition across r²SCAN+rVV10's least direct gap, at a point near k = (0.27, 0, 0), is weak: its Kane energy 2|p|²/m is 0.65 eV, as a mean over polarisations. The first transition at that point whose mean Kane energy is 1 eV or more lies 0.59 eV higher.", "Some polarisation reaches 1 per μm at 4.39 eV, and at 4.51 eV all of them do, a spread of 0.12 eV. The first polarisation lies at 12° from a and the last at 5° from c, 71° apart.", "Up to 11 eV, the mean ε₂, smoothed by 0.1 eV, has peaks of 8.4 at 5.5 eV and 5.6 at 9.7 eV.", "Spin–orbit coupling, which is left out, narrows the least direct gap by 0.71 eV, and may move the onsets by as much."]}, "run_times": {"this_property": ["HSE06 single point with band energies (6 atoms, 45 k-points, bands at 12 k-points): 12 s on 16 vCPUs (Intel Xeon).", "r²SCAN+rVV10 single point with independent-particle optics (6 atoms, 90 k-points, 45-point k-mesh for the optics, 59 bands, k·p interpolation between the k-points): 36 s on 4 vCPUs (Intel Xeon).", "r²SCAN+rVV10 single point with independent-particle optics (6 atoms, 90 k-points, 1 k-point for the optics, 17 empty bands): 18 s on 4 vCPUs (Intel Xeon).", "Together these used 6.8 vCPU-minutes."]}}